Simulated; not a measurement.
{"formula": "Cs2AgF4", "space_group": "Cmce", "property": "an insulator's band gap by Slater's half-occupation idea, a semilocal stand-in for GW", "method": {"name": "the DFT-1/2 method, starting from the crystal as relaxed in r²SCAN", "program": "VASP 6.6.1; Quantum ESPRESSO 7.5 for the free atoms' tabulated potentials", "run_in": "PBEsol-1/2", "in_general": "Ferreira, Marques and Teles's method (2008) adds to PBEsol the change in an atom's potential on losing half an electron, cut off to give the widest gap. It is self-consistent, without spin–orbit coupling. Against Tran and Blaha's measured gaps (2017), ours average 0.3 eV too wide for 32 semiconductors (at worst 1.0), and too narrow for five wide-gap oxides (0.5), seven wide-gap halides (1.0), and copper(I) oxide and halides (0.9). Quantum ESPRESSO's atomic code gives that change in the potential, and VASP the levels. Our own scripts trim the change, add it to the PAW data, choose the shells and radii, and find the band edges.", "caveats": ["The method is poor for magnets. In our tests the gaps of Fe₂O₃, MnO and NiO lay 0.6, 1.6 and 3.3 eV under the measured ones, Cr₂O₃'s wasn't widened, and CoO's and EuO's stayed closed. Both spins have the same correction here, but Doumont, Tran and Blaha (2019) did little better on the first five with one that depends on the spin. It can also err the other way: ferromagnetic GdN got a least direct gap of 1.9 eV, for a measured optical gap of 0.9 (Trodahl et al., 2007).", "Its base functional and its rule for d shells were kept here partly because the alternatives overshot measured gaps further, and this crystal may have been among those compared.", "An early structure has it in I4/mmm. This is the accepted orthorhombic one, with long and short Ag–F bonds in each layer."]}, "notes": ["The method is poor for magnets. In our tests the gaps of Fe₂O₃, MnO and NiO lay 0.6, 1.6 and 3.3 eV under the measured ones, Cr₂O₃'s wasn't widened, and CoO's and EuO's stayed closed. Both spins have the same correction here, but Doumont, Tran and Blaha (2019) did little better on the first five with one that depends on the spin. It can also err the other way: ferromagnetic GdN got a least direct gap of 1.9 eV, for a measured optical gap of 0.9 (Trodahl et al., 2007)."], "caution": "Some of these results are doubtful; see the notes after them.", "values": {"band_gap_in_PBEsol-1/2_in_eV": 0.5, "excess_of_the_least_direct_gap_over_the_band_gap_in_PBEsol-1/2_in_eV": 0.31}, "structure": {"cell": {"a": 14.309, "b": 6.45, "c": 6.45}, "sites": [["Cs", "8d", 0.3571, 0, 0], ["Ag", "4a", 0, 0, 0], ["F", "8d", 0.1491, 0, 0], ["F", "8f", 0, 0.2307, 0.2307]], "relaxed_in": "r²SCAN", "starting_structure": "a calculated one from the Materials Project"}, "notes_on_the_results": {"notes": ["Band gap in PBEsol-1/2, by VASP, on the structure and in the magnetic order that r²SCAN gave: 0.50 eV, from the top of the valence bands at the zone-boundary point k = (1, 0, 0) in the majority spin to the bottom of the conduction bands at the zone-boundary point k = (1, 0, 0.5) in the other. The least direct gap within one spin is 0.81 eV, at a point near k = (0, 0.2, 0.24). It began from free atoms with the ground state's moments, so a shell that has a choice of orbitals may have filled others than the ground state's. Here k is in the reciprocal axes of the conventional cell.", "In plain PBEsol, the valence top's projection on the atoms' orbitals is 54% Ag d and 45% F p. Half an electron was taken from F 2p.", "The radii were scanned on a coarser k-mesh, where plain PBEsol gives a gap of 0.18 eV. With F 2p's potential cut off at 0.99, 1.16 and 1.36 Å, the gap is 0.46, 0.49 and 0.46 eV, against 0.18 without it, so 1.16 Å was taken. With Ag 4d's potential cut off at 0.48, 0.57 and 0.66 Å, the gap is 0.49, 0.48 and 0.48 eV, against 0.49 without it, so it was left out.", "With the correction, the projection is 70% Ag d and 30% F p at the valence top, and 74% Ag d and 24% F p at the conduction bottom. Both edges have much Ag d in them. The correction lowers all of a shell's orbitals alike, so the method is unreliable for such a gap.", "Band gap in r²SCAN itself, by our DFT code in the ground state: 0.76 eV, from the top of the valence bands at Γ in the majority spin to the bottom of the conduction bands at the zone-boundary point k = (1, 0, 0.5) in the other.", "Moments within atomic spheres in PBEsol-1/2: Ag 0.67 μB (r²SCAN has 0.56)."], "on_the_method": {"caveats": ["The least direct gap within one spin is 0.81 eV, at a point near k = (0, 0.2, 0.24). It began from free atoms with the ground state's moments, so a shell that has a choice of orbitals may have filled others than the ground state's.", "With the correction, the projection is 70% Ag d and 30% F p at the valence top, and 74% Ag d and 24% F p at the conduction bottom. Both edges have much Ag d in them. The correction lowers all of a shell's orbitals alike, so the method is unreliable for such a gap."]}}, "run_times": {"this_calculation": ["VASP, PBEsol-1/2 ground state and band-edge search, with the coarser runs that choose the correction (14 atoms, 64 k-points, spin-polarised): 26 min on 16 vCPUs (AMD EPYC)."]}}